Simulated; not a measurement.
{"formula": "Ta2VPt3", "space_group": "Pmma", "property": "orbital make-up of the electronic states", "method": {"name": "r²SCAN, with Löwdin's projections of the states", "program": "our DFT code", "known_error": "In our tests on 61 crystals, our DFT code and VASP agreed within 0.05 eV on a centre and 1 point on a share nine times in ten, but another choice of orbitals often changes a share by 10 to 60% of itself, and typically moves a centre by 0.1 eV, or by 0.3 for an early metal's d and 0.7 for a metal's p."}, "notes": ["Our DFT code projects the states on free atoms' orbitals, made orthogonal by Löwdin's method, and our own script averages over energy, so counts and shares are approximate.", "A shell's centre is the mean energy of the middle 80% of its filled states, over all its element's atoms, and its marks are the means around their 10% and 90% points. Its count includes its share of the bonds, so a formally empty shell has one too.", "Energies are from the Fermi level, and states are counted down to −12 eV, or −17 for Ta 5d and V 3d. A shell may have gaps between its marks, so its centre is a mean and needn't be a level. Weight in a distant band can pull a mark far out, and the centre too.", "Densities of states are of both spins, and are converged to about 5%, except beside narrow peaks and in dips. Those at the Fermi level are averaged over about 0.1 eV, so beside a steep edge they take in its tail.", "The rest of the states lies in shells that aren't named, such as most elements' outer s, or in no orbital, as between the atoms. Most metals' empty p shells aren't projected on, so their neighbours' counts and shares take in part of that weight.", "These states are calculated without spin–orbit coupling, which would split Pt 5d and Ta 5d.", "The remaining notes are on the crystal's structure and ground state.", "r²SCAN can give a metal moments that are too large, or that the real one lacks, and can choose the wrong order."], "structure": {"cell": {"a": 13.721, "b": 2.78, "c": 4.92}, "sites": [["Ta", "4i", 0.0861, 0, 0.1688], ["V", "2e", 0.25, 0, 0.5031], ["Pt", "2f", 0.25, 0.5, 0.9961], ["Pt", "4j", 0.0842, 0.5, 0.6625]], "relaxed_in": "r²SCAN", "starting_structure": "a calculated one, made by putting other elements into a structure from the Materials Project or the Crystallography Open Database and relaxing it with the learned potential PET-OMat"}, "values": {"filled_shells": {"Ta 5d": {"electrons_per_atom": 4.0, "centre_eV": -2.91, "lower_mark_eV": -6.2, "upper_mark_eV": -0.6}, "V 3d": {"electrons_per_atom": 3.8, "centre_eV": -1.81, "lower_mark_eV": -5.1, "upper_mark_eV": -0.5}, "Pt 5d": {"electrons_per_atom": 8.8, "centre_eV": -4.33, "lower_mark_eV": -6.2, "upper_mark_eV": -2.1}}, "states_at_the_fermi_level_per_eV_per_atom": 0.5, "mean_states_per_eV_per_atom_in_ranges_from_the_fermi_level": {"−1.5 to 0 eV": 0.81, "−0.3 to 0 eV": 0.46, "0 to 0.3 eV": 0.54, "0 to 1.5 eV": 0.74}, "shares_at_the_fermi_level_percent": {"Ta 5d": 38, "Pt 5d": 27, "V 3d": 24, "the rest": 10}, "states_at_the_fermi_level_per_eV_per_atom_of_its_element": {"Ta 5d": 0.56, "V 3d": 0.73, "Pt 5d": 0.27}}, "ground_state": {"method": "r²SCAN", "program": "our DFT code", "energy_above_hull_meV_per_atom": 0, "magnetic_order": "antiferromagnetic"}, "notes_on_the_results": {"notes": ["Within 1.5 eV of the Fermi level the density of states, per eV and atom and averaged over about 0.1 eV, is highest (1.09) at +1.25 eV. Within 1.5 eV of the Fermi level it is lowest (0.44) at −0.15 eV."]}, "run_times": {"this_property": ["Our DFT code, r²SCAN single point with density of states (24 atoms, 192 k-points, 980-point k-mesh for the density of states, spin-polarised): 4.7 min on 16 vCPUs (AMD EPYC)."]}}